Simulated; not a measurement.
{"formula": "V2Pd4Pt3", "space_group": "C2/m", "property": "plasma frequency and Fermi velocity", "method": {"name": "r²SCAN", "program": "The DFT code and BoltzTraP2 26.3.1", "known_error": "In our tests on 28 metals, its plasma frequencies missed the measured ones by 13% in the median and were mostly too high, most of all in the magnets Fe and FeSn, at 1.7 and 2.6 times the measured."}, "notes": ["BoltzTraP2 interpolated the bands from 9634 irreducible k-points. The sums over the Fermi surface are at 300 K, without spin–orbit coupling. The plasma frequency is Drude's, unscreened. All electrons are taken to have one mean free path λ, which isn't calculated. Correlations that make electrons heavier are left out.", "These are the figures of the magnetic order that is given, and can change much with that order.", "The remaining notes are on the crystal's structure and ground state.", "r²SCAN can give a metal moments that are too large, or that the real one lacks, and can choose the wrong order."], "structure": {"cell": {"a": 8.792, "b": 3.86, "c": 8.235, "beta": 109.73}, "sites": [["V", "4i", 0.3308, 0, 0.7723], ["Pd", "4i", 0.0015, 0, 0.6714], ["Pd", "4i", 0.3331, 0, 0.1075], ["Pt", "2a", 0, 0, 0], ["Pt", "4i", 0.328, 0, 0.4402]], "relaxed_in": "r²SCAN", "starting_structure": "a calculated one from the Alexandria database"}, "values": {"plasma_frequency_eV": 2.57, "rms_fermi_velocity_1e5_m_per_s": 2.15, "resistivity_times_mean_free_path_1e-16_ohm_m2": 17.9, "lowest_plasma_frequency_eV": 1.94, "highest_plasma_frequency_eV": 3.38, "resistivity_times_mean_free_path_along_best_axis_1e-16_ohm_m2": 10.7, "resistivity_times_mean_free_path_along_worst_axis_1e-16_ohm_m2": 28.1}, "ground_state": {"method": "r²SCAN", "program": "dft", "energy_above_hull_meV_per_atom": 44, "magnetic_order": "antiferromagnetic"}, "notes_on_the_results": {"notes": ["The plasma frequency is 3.38 eV at 3° from c, 2.16 at 3° from the normal to the bc plane and 1.94 along b, with a root mean square of 2.57. On their own k-mesh, these sums have 0.80 states per eV and atom at the Fermi level.", "The resistivity times λ is 10.7 × 10⁻¹⁶ Ω m² along c, 25.7 normal to the bc plane and 28.1 along b, with a harmonic mean of 17.9."]}, "run_times": {"this_property": ["r²SCAN single point with band energies, 52 runs (18 atoms, 360 k-points, spin-polarised): from 88 s (bands at 306 k-points) to 4.2 min (bands at 321 k-points) on 16 vCPUs, summing to 2.1 h.", "BoltzTraP2, band interpolation and Boltzmann transport, 3 runs (18 atoms, 26 bands): from 6 s (152 irreducible k-points) to 13 s (1,142 irreducible k-points) on 4 vCPUs (AMD EPYC), summing to 26 s.", "BoltzTraP2, band interpolation and Boltzmann transport, 2 runs (18 atoms, 26 bands): 38 s (3,362 irreducible k-points) and 4.4 min (9,634 irreducible k-points) on 32 vCPUs (AMD EPYC).", "Together these used 36 vCPU-hours."]}}